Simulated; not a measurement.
{"formula": "Hg5TeS4", "space_group": "P3m1", "property": "vacancy", "of": {"defect": "S vacancy", "site": ["S", "1b", "1/3", "2/3", 0.9771], "charge": 0}, "method": {"name": "r²SCAN+rVV10 supercell, relaxed in a fixed cell", "program": "dft", "known_error": "In 25 pure metals the vacancy's energy was 0.3 eV from the measured one on average and up to 1.1 eV off; no alloy or metallic compound was checked, and of magnetic compounds only two oxides, whose O vacancies were 0.3 and 0.9 eV too high."}, "notes": ["It is in a supercell of 80 atoms that repeats every 8.5 Å.", "Its cell was run without spin, so no moment was looked for.", "In the compound the chemical potential of S is at most its element's, and wherever it is lower, the vacancy costs less by as much.", "An element's sites are numbered in the order in which the structure lists them.", "The values leave out spin–orbit coupling."], "caution": "The crystal's structure or ground state is in some doubt; see the notes after the results.", "structure": {"cell": {"a": 4.249, "c": 34.92}, "sites": [["Hg", "1a", 0, 0, 0], ["Hg", "1a", 0, 0, 0.1915], ["Hg", "1a", 0, 0, 0.3826], ["Hg", "1a", 0, 0, 0.5746], ["Hg", "1a", 0, 0, 0.7882], ["Hg", "1b", "1/3", "2/3", 0.0958], ["Hg", "1b", "1/3", "2/3", 0.2871], ["Hg", "1b", "1/3", "2/3", 0.4782], ["Hg", "1b", "1/3", "2/3", 0.6926], ["Hg", "1b", "1/3", "2/3", 0.9052], ["Te", "1a", 0, 0, 0.6558], ["Te", "1a", 0, 0, 0.8685], ["S", "1a", 0, 0, 0.0732], ["S", "1a", 0, 0, 0.2651], ["S", "1a", 0, 0, 0.4566], ["S", "1b", "1/3", "2/3", 0.1692], ["S", "1b", "1/3", "2/3", 0.3609], ["S", "1b", "1/3", "2/3", 0.5523], ["S", "1b", "1/3", "2/3", 0.7646], ["S", "1b", "1/3", "2/3", 0.9771]], "relaxed_in": "r²SCAN+rVV10", "starting_structure": "a calculated one from the Alexandria database"}, "values": {"formation_energy_with_its_atom_put_in_its_element_eV": 1.2, "the_same_with_no_atom_moved_eV": 2.7, "element_as": "orthorhombic S₈ (space group Fddd)", "change_of_net_moment_muB": null}, "ground_state": {"method": "r²SCAN+rVV10", "program": "dft", "energy_above_hull_meV_per_atom": 63, "magnetic_order": "none"}, "notes_on_the_results": {"notes": ["Of the sites that DFT relaxed, the cheapest is S8.", "Relaxing moves the nearest atoms: 4 Hg by between 1.81 Å inwards and 0.24 Å outwards. The distances that shorten by 0.4 Å or more, to under 3.6 Å, are 3 Hg–Hg from 4.12 to 3.06 Å and 3 Te–Te from 4.25 to 3.49 Å.", "A learned potential (PET-OMat) gave DFT its first guesses. It finds the crystal itself ready to distort, which may be its own error, so it didn't look for other minima, and one may be lower. From the undistorted crystal, DFT reached the same energy. Also relaxed: S7, 0.02 eV higher (its largest move is Hg's 1.79 Å and its shortest new contact is Hg–Hg at 3.11 Å); S1, 0.37 eV higher (its largest move is Hg's 1.71 Å and its shortest new contact is Hg–Hg at 3.12 Å); S4, 0.43 eV higher (its largest move is Hg's 1.66 Å and its shortest new contact is Hg–Hg at 3.15 Å); S2, 0.45 eV higher; S6 from the undistorted crystal, 0.46 eV higher; S5, 0.46 eV higher; S3, 0.48 eV higher; S6 from its first guess, 0.73 eV higher. Part of that comparison is only on the relaxation's coarser k-points.", "The remaining notes are on the crystal's structure and ground state.", "The ground state's bands, in r²SCAN+rVV10, touch or overlap only slightly, and that functional can close a real gap."]}, "run_times": {"this_property": ["The learned potential PET-OMat, relaxations of a supercell with a vacancy (79 atoms, 8 defect positions): 77 s on 16 vCPUs (AMD EPYC).", "r²SCAN+rVV10 relaxation in a fixed cell, 16 runs (16 k-points): from 79 s (79 atoms, 6 steps) to 4.7 min (79 atoms, 18 steps) on 16 vCPUs, summing to 34 min.", "r²SCAN+rVV10 relaxation in a fixed cell (79 atoms, 16 k-points, 14 steps): 10 s on one H100 GPU.", "r²SCAN+rVV10 single point, 3 runs: from 40 s (20 atoms, 392 k-points) to 2.6 min (79 atoms, 98 k-points) on 16 vCPUs (AMD EPYC), summing to 5.5 min.", "r²SCAN+rVV10 single point, 9 runs: from 34 s (20 atoms, 64 k-points) to 4.3 min (79 atoms, 16 k-points) on 4 vCPUs, summing to 20 min.", "Together these used 12 vCPU-hours and 10 s of an H100.", "Its runs, timed or not, include those on the perfect crystal, but not any shared ones behind its element's energy."]}}